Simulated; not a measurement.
{"material": "amorphous Ta₀.₇Ti₀.₃O₂.₃₅ on monolayer MoS₂", "family": "amorphous insulators on monolayer channels", "design": {"channel": "MoS2", "host": "Ta", "guest": "Ti", "share": 0.3, "nitrogen": 0}, "what": "one cell of amorphous Ta₀.₇Ti₀.₃O₂.₃₅", "formula": "Ta20Ti9O68", "method": "Quenched from the melt with the learned potential PET-MAD, which also gave the vibrations, and relaxed with its cell in r²SCAN (our DFT code). The gap with vibrations is from one snapshot, so its difference from the gap at rest is noisy. A gap is at Γ. It passes over one filled level for every 20 anions, and up to as many empty ones that are spread over fewer than ten atoms. The optical permittivity is from r²SCAN in VASP.", "check_against_measurements": {"summary": "This method failed its check, against 20 barriers for holes by photoemission on MoS₂ and WS₂ of one or more layers. A change of insulator was 1.31 eV off (root mean square), where 0.5 was allowed and predicting no change gives 1.28. The values were 1.0 eV off, and the worst, one each of TiO₂ and ZnO, 2.5 eV. Three changes of channel on silica were 0.95 eV off, against 0.57. Six conduction edges by internal photoemission were from 0.4 eV too low to 1.4 eV too high. These figures are from before hydrogen was tethered to the anions in the melt. The channel's gap, which the barrier for electrons subtracts, is unchecked, as are the density, the permittivity and the bonds.", "properties": {}}, "caveats": ["By our own rule, a cell is partly crystallised if its cations' strongest Bragg peak is over half a perfect crystal's. Glassy ones have 0.15 to 0.4 of it, and some lie between.", "The hybrid's gaps of these glasses can miss those of real films by about 2 eV either way. Silica's is 9.9 eV against a measured 8.9 (Afanas'ev and Stesmans, 2000)."], "quench_ps": 14.1, "partly_crystallised": false, "density_g_cm3": 5.82, "optical_permittivity_zz": 4.142, "gap_ev": {"r2scan": 3.723, "hse06": 4.795, "dielectric_dependent_pbe0": 5.479, "dielectric_dependent_pbe0_with_vibrations": 5.437}, "cations": {"Ta": {"anions_around": 5.55, "median_bond_angstrom": 1.956}, "Ti": {"anions_around": 5.0, "median_bond_angstrom": 1.879}}, "largest_force_left_ev_angstrom": 0.041, "structure_from_learned_potential": {"lattice_angstrom": [[11.384, 0.0, 0.0], [0.0, 11.384, 0.0], [0.0, 0.0, 11.384]], "sites_fractional": [["O", 0.3262, 0.348, 0.6352], ["O", 0.5026, 0.0847, 0.3516], ["O", 0.1251, 0.5339, 0.3932], ["O", 0.0603, 0.8468, 0.7193], ["Ta", 0.8008, 0.0304, 0.4355], ["O", 0.5454, 0.7278, 0.3718], ["O", 0.1367, 0.1795, 0.2581], ["Ta", 0.2155, 0.5635, 0.2471], ["Ta", 0.0984, 0.8528, 0.8821], ["O", 0.7923, 0.2194, 0.1861], ["O", 0.4449, 0.1306, 0.5756], ["Ta", 0.0208, 0.1608, 0.9409], ["O", 0.5129, 0.6026, 0.6602], ["O", 0.5356, 0.8118, 0.5908], ["O", 0.3333, 0.3197, 0.0089], ["Ta", 0.4091, 0.2246, 0.7056], ["O", 0.4955, 0.4111, 0.1566], ["O", 0.9069, 0.4944, 0.014], ["Ta", 0.1127, 0.1404, 0.4191], ["O", 0.5659, 0.3124, 0.5873], ["O", 0.1178, 0.4738, 0.8942], ["O", 0.7097, 0.6267, 0.9538], ["Ti", 0.6689, 0.3198, 0.1731], ["O", 0.6819, 0.9531, 0.7485], ["Ti", 0.7979, 0.5874, 0.089], ["Ta", 0.4676, 0.4338, 0.3237], ["O", 0.0901, 0.0697, 0.5829], ["O", 0.217, 0.399, 0.2071], ["Ta", 0.2167, 0.2534, 0.1296], ["O", 0.7323, 0.7083, 0.1969], ["O", 0.5821, 0.3079, 0.3369], ["O", 0.8907, 0.9424, 0.122], ["O", 0.2778, 0.1605, 0.7819], ["Ta", 0.766, 0.068, 0.1124], ["Ta", 0.2297, 0.4328, 0.5252], ["Ti", 0.0443, 0.4137, 0.7759], ["O", 0.1668, 0.5958, 0.0954], ["O", 0.8695, 0.1409, 0.9944], ["Ta", 0.4633, 0.0407, 0.1902], ["O", 0.6473, 0.0291, 0.5348], ["O", 0.0681, 0.275, 0.0513], ["Ti", 0.6038, 0.4682, 0.6021], ["Ti", 0.5856, 0.9515, 0.8694], ["Ta", 0.3208, 0.0423, 0.9008], ["Ti", 0.0246, 0.9313, 0.5937], ["O", 0.0949, 0.935, 0.2723], ["O", 0.3448, 0.3649, 0.3981], ["O", 0.942, 0.7525, 0.3243], ["O", 0.7436, 0.186, 0.44], ["O", 0.0235, 0.9988, 0.8876], ["O", 0.5312, 0.5241, 0.4521], ["O", 0.5494, 0.7899, 0.8576], ["O", 0.1979, 0.1114, 0.9959], ["O", 0.7343, 0.4651, 0.1769], ["O", 0.1681, 0.726, 0.2927], ["Ti", 0.0439, 0.6934, 0.4229], ["Ta", 0.6007, 0.6339, 0.8308], ["O", 0.0156, 0.2542, 0.8081], ["O", 0.3757, 0.5766, 0.2724], ["Ti", 0.0383, 0.5826, 0.995], ["O", 0.2605, 0.896, 0.857], ["O", 0.0322, 0.7003, 0.8864], ["O", 0.9433, 0.6838, 0.1071], ["O", 0.7338, 0.8497, 0.4452], ["O", 0.3541, 0.1649, 0.1795], ["O", 0.6835, 0.5032, 0.7439], ["O", 0.3364, 0.7942, 0.4616], ["O", 0.4706, 0.0628, 0.8111], ["O", 0.1378, 0.2902, 0.4753], ["O", 0.4271, 0.0009, 0.0195], ["O", 0.1001, 0.8345, 0.4831], ["O", 0.2447, 0.0368, 0.4222], ["O", 0.5634, 0.8954, 0.1891], ["O", 0.9128, 0.5012, 0.7543], ["O", 0.9529, 0.0861, 0.3982], ["O", 0.345, 0.9185, 0.2374], ["Ta", 0.5741, 0.1722, 0.4705], ["Ta", 0.9996, 0.8365, 0.1772], ["O", 0.4891, 0.3095, 0.8251], ["O", 0.7372, 0.7222, 0.6947], ["O", 0.7502, 0.9859, 0.2783], ["Ta", 0.4537, 0.6863, 0.5079], ["O", 0.8647, 0.9546, 0.5788], ["Ta", 0.4824, 0.3824, 0.9783], ["Ta", 0.8294, 0.5914, 0.6466], ["O", 0.1095, 0.8435, 0.052], ["Ta", 0.2398, 0.8852, 0.3536], ["O", 0.3182, 0.5735, 0.5287], ["O", 0.6855, 0.991, 0.9862], ["O", 0.7475, 0.5048, 0.5332], ["O", 0.4908, 0.5382, 0.914], ["Ta", 0.6598, 0.8148, 0.291], ["O", 0.9483, 0.6504, 0.5504], ["O", 0.6024, 0.1271, 0.1446], ["O", 0.1187, 0.4594, 0.6422], ["Ti", 0.6785, 0.8727, 0.6087], ["O", 0.6302, 0.3172, 0.0127]]}, "structure_after_r2scan": {"lattice_angstrom": [[11.641, -0.118, -0.118], [-0.118, 11.019, -0.019], [-0.118, -0.019, 11.43]], "sites_fractional": [["O", 0.3505, 0.3484, 0.6115], ["O", 0.5083, 0.0779, 0.3435], ["O", 0.1258, 0.5106, 0.3995], ["O", 0.0481, 0.8345, 0.7238], ["Ta", 0.8019, 0.0289, 0.4277], ["O", 0.5385, 0.7301, 0.3733], ["O", 0.1272, 0.1853, 0.2789], ["Ta", 0.2203, 0.5387, 0.2616], ["Ta", 0.1067, 0.8593, 0.881], ["O", 0.7878, 0.2287, 0.1784], ["O", 0.4594, 0.1232, 0.5663], ["Ta", 0.9972, 0.156, 0.9404], ["O", 0.5062, 0.5984, 0.668], ["O", 0.5614, 0.8073, 0.596], ["O", 0.3707, 0.2491, 0.9765], ["Ta", 0.4297, 0.2226, 0.6947], ["O", 0.4881, 0.3972, 0.1464], ["O", 0.8951, 0.4961, 0.0245], ["Ta", 0.1128, 0.1342, 0.4422], ["O", 0.5827, 0.3089, 0.5833], ["O", 0.1043, 0.4594, 0.9233], ["O", 0.696, 0.628, 0.9551], ["Ti", 0.6604, 0.3215, 0.1719], ["O", 0.6738, 0.9624, 0.7581], ["Ti", 0.7872, 0.5958, 0.0836], ["Ta", 0.462, 0.4437, 0.3139], ["O", 0.0871, 0.0612, 0.5973], ["O", 0.2291, 0.391, 0.1622], ["Ta", 0.1926, 0.2278, 0.1402], ["O", 0.735, 0.712, 0.2035], ["O", 0.5722, 0.3123, 0.3346], ["O", 0.9028, 0.9744, 0.1273], ["O", 0.2895, 0.1719, 0.7631], ["Ta", 0.7598, 0.0734, 0.107], ["Ta", 0.2341, 0.4388, 0.5384], ["Ti", 0.0489, 0.4174, 0.7867], ["O", 0.1227, 0.5932, 0.1425], ["O", 0.8422, 0.1437, 0.9747], ["Ta", 0.4606, 0.0332, 0.182], ["O", 0.6621, 0.037, 0.5356], ["O", 0.038, 0.2492, 0.0736], ["Ti", 0.6049, 0.4721, 0.602], ["Ti", 0.5727, 0.9547, 0.8747], ["Ta", 0.3245, 0.0837, 0.9062], ["Ti", 0.0166, 0.918, 0.5964], ["O", 0.107, 0.921, 0.2727], ["O", 0.3224, 0.3936, 0.3714], ["O", 0.9661, 0.7323, 0.3035], ["O", 0.7458, 0.1877, 0.4171], ["O", 0.0059, 0.9921, 0.8875], ["O", 0.5199, 0.5225, 0.4556], ["O", 0.5382, 0.7881, 0.8535], ["O", 0.1812, 0.1211, 0.9884], ["O", 0.7168, 0.4736, 0.1764], ["O", 0.2009, 0.7069, 0.3289], ["Ti", 0.0526, 0.6807, 0.419], ["Ta", 0.5805, 0.6267, 0.8345], ["O", 0.0097, 0.2544, 0.8095], ["O", 0.3791, 0.5793, 0.2467], ["Ti", 0.0296, 0.5829, 0.0105], ["O", 0.2536, 0.9289, 0.8572], ["O", 0.0766, 0.6909, 0.8969], ["O", 0.9236, 0.7104, 0.0769], ["O", 0.7353, 0.8529, 0.4379], ["O", 0.3332, 0.1426, 0.1766], ["O", 0.6884, 0.5239, 0.742], ["O", 0.3505, 0.8172, 0.4857], ["O", 0.4754, 0.0796, 0.811], ["O", 0.142, 0.2872, 0.4991], ["O", 0.4323, 0.0003, 0.0091], ["O", 0.0987, 0.8293, 0.4862], ["O", 0.2439, 0.0401, 0.432], ["O", 0.5543, 0.8876, 0.1829], ["O", 0.922, 0.5051, 0.7534], ["O", 0.9576, 0.0722, 0.4042], ["O", 0.3477, 0.9098, 0.2464], ["Ta", 0.5819, 0.1719, 0.4605], ["Ta", 0.9977, 0.847, 0.1675], ["O", 0.5065, 0.3296, 0.8042], ["O", 0.7783, 0.7452, 0.683], ["O", 0.7459, 0.9847, 0.2685], ["Ta", 0.4584, 0.6977, 0.5151], ["O", 0.8616, 0.9564, 0.5811], ["Ta", 0.4895, 0.3665, 0.9718], ["Ta", 0.8356, 0.5954, 0.6441], ["O", 0.1078, 0.8592, 0.0521], ["Ta", 0.2472, 0.8796, 0.3627], ["O", 0.3175, 0.5863, 0.5288], ["O", 0.6753, 0.9772, 0.993], ["O", 0.7403, 0.5135, 0.5318], ["O", 0.4758, 0.5351, 0.9206], ["Ta", 0.654, 0.8161, 0.2902], ["O", 0.9527, 0.6365, 0.5394], ["O", 0.5961, 0.1319, 0.1417], ["O", 0.1467, 0.4654, 0.6696], ["Ti", 0.6988, 0.8853, 0.622], ["O", 0.6367, 0.319, 0.0043]]}, "run_times": ["r²SCAN and HSE06 on the channel in our DFT code, 2 runs (3 to 12 atoms): 8 to 30 s each on 16 vCPUs (AMD EPYC, Intel Xeon).", "melt, quench and vibrations of the glass with PET-MAD, 6 runs (97 atoms): 1,392 to 2,177 s each on 4 vCPUs (AMD EPYC).", "r²SCAN relaxation of the glass in our DFT code, 6 runs (97 atoms): 193 to 1,051 s each on 16 vCPUs (AMD EPYC, Intel Xeon).", "levels of the glass in our DFT code, once with HSE06 and twice with dielectric-dependent PBE0, 6 runs (97 atoms): 262 to 552 s each on 16 vCPUs (AMD EPYC, Intel Xeon).", "melt and quench of the film with PET-MAD, 16 runs (126 atoms): 960 to 2,723 s each on 4 vCPUs (AMD EPYC, Intel Xeon).", "relaxation of the sheet on the film with PET-MAD and D3, 16 runs (162 atoms): 347 to 624 s each on 4 vCPUs (AMD EPYC).", "r²SCAN+rVV10 relaxation of the stack in our DFT code, 16 runs (162 atoms): 69 to 230 s each on 16 vCPUs (AMD EPYC, Intel Xeon)."]}